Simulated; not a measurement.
{"formula": "BaSrLuBiO6", "space_group": "Pc", "property": "relaxed structure and formation energy", "method": {"name": "r²SCAN", "program": "dft", "known_error": "On oxides and halides in our tests, it missed measured formation enthalpies by 0.07 eV per atom and volumes by 1% on average. Its competing phases and elements may have used any of our builds. Put on one zero, their energies agreed within 0.13 meV per atom in nine of ten, but about one magnetic run in fifty ended in another state."}, "notes": ["A learned potential took the relaxation's first steps, and DFT finished it. No distortion of lower symmetry was looked for, except any that an order of spins or orbitals brings, so the crystal may be unstable against one.", "The values with spin–orbit coupling rest on a further run, with no atom moved. All the others leave it out. In our tests on four compounds of Pb, formation energies lay 0.12 eV per atom below measured enthalpies on average without the coupling, and 0.03 below with it.", "The hull is built from a list of measured and predicted phases of these elements, in the same method. Most of those were relaxed by a learned potential and then loosely by DFT, which in a few left the potential's cell as it was.", "Without spin–orbit coupling, which lowers free atoms of Tl, Pb, Bi and Po, the cohesive energy is too high.", "A label such as O1 counts that element's sites, in the structure's order.", "Our list of phases has no other structure of this formula, so none was compared.", "The relaxed crystal is itself among the listed phases, one from the Materials Project.", "The gap in r²SCAN is typically 20 to 30% too narrow, by our tests."], "structure": {"cell": {"a": 5.964, "b": 5.986, "c": 10.312, "beta": 125.24}, "sites": [["Ba", "2a", 0, 0.2384, 0], ["Sr", "2a", 0.4871, 0.2849, 0.4997], ["Lu", "2a", 0.7471, 0.2462, 0.2502], ["Bi", "2a", 0.2463, 0.2474, 0.7489], ["O", "2a", 0.0152, 0.4776, 0.7808], ["O", "2a", 0.0795, 0.03, 0.2902], ["O", "2a", 0.4407, 0.4859, 0.2166], ["O", "2a", 0.484, 0.0387, 0.7081], ["O", "2a", 0.5475, 0.2707, 0.9945], ["O", "2a", 0.922, 0.2407, 0.5051]], "relaxed_in": "r²SCAN", "before_relaxation": {"source": "a calculated one from the Materials Project", "space_group": "Pc", "cell": {"a": 6.026, "b": 6.026, "c": 10.431, "beta": 125.23}, "sites": [["Ba", "2a", 0, 0.2348, 0], ["Sr", "2a", 0.4893, 0.2742, 0.4997], ["Lu", "2a", 0.7463, 0.2492, 0.25], ["Bi", "2a", 0.2461, 0.2491, 0.7495], ["O", "2a", 0.0097, 0.4774, 0.7803], ["O", "2a", 0.0727, 0.0311, 0.288], ["O", "2a", 0.4411, 0.4801, 0.2197], ["O", "2a", 0.4866, 0.0359, 0.7104], ["O", "2a", 0.5464, 0.2658, 0.9968], ["O", "2a", 0.9255, 0.2414, 0.5033]]}}, "values": {"formation_energy_eV_per_atom": -2.664, "energy_above_hull_meV_per_atom": 12, "cohesive_energy_eV_per_atom": 5.41, "band_gap_eV": 2.34, "gap_is_direct": false, "least_direct_gap_eV": 2.57, "density_g_per_cm3": 7.79, "volume_Å3_per_atom": 15.03, "magnetic_order": "none", "formation_energy_with_spin_orbit_eV_per_atom": -2.616, "band_gap_with_spin_orbit_eV": 2.26, "least_direct_gap_with_spin_orbit_eV": 2.44, "dimensions_of_bonding": 3, "is_polar": true, "nearest_neighbours_Å": {"Bi–O": 2.1, "Lu–O": 2.18, "Sr–O": 2.58, "Ba–O": 2.67}, "neighbours": {"Ba": "12 O at 2.67 to 3.34 Å [distorted BaO₁₂ cuboctahedron]", "Sr": "10 O at 2.58 to 3.41 Å [2 more O at 3.57 to 3.58 Å]", "Lu": "6 O (2 at 2.18, 2 at 2.19 and 2 at 2.20 Å) [LuO₆ octahedron, angles 85 to 94°]", "Bi": "6 O (3 at 2.10 and 3 at 2.11 Å) [BiO₆ octahedron, angles 86 to 94°]", "O1 and O3": "1 Bi at 2.10 to 2.11 Å, 1 Lu at 2.19 Å, 2 Ba (1 at 2.71 to 2.72 and 1 at 3.31 to 3.34 Å) and 2 Sr at 2.77 to 3.02 Å", "O2, O4 and O6": "1 Bi at 2.10 to 2.11 Å, 1 Lu at 2.18 to 2.20 Å, 1 Sr at 2.58 to 2.62 Å and 2 Ba at 2.91 to 3.16 Å", "O5": "1 Bi at 2.10 Å, 1 Lu at 2.18 Å, 2 Ba at 2.67 and 3.30 Å and 2 Sr at 2.69 and 3.35 Å"}, "shortest_distances_of_other_pairs_Å": {"Sr–Bi": 3.51, "Sr–Lu": 3.51, "Ba–Lu": 3.58, "Ba–Bi": 3.58}, "lowest_mixture_of_other_formulas": [{"formula": "Ba2LuBiO6", "space_group": "R-3", "share_of_atoms": 0.5, "formation_energy_eV_per_atom": -2.677, "structure_is_from": "the Materials Project"}, {"formula": "Sr2LuBiO6", "space_group": "P2_1/c", "share_of_atoms": 0.5, "formation_energy_eV_per_atom": -2.675, "structure_is_from": "the Materials Project"}], "energy_above_that_mixture_meV_per_atom": 12}, "notes_on_the_results": {"notes": ["Through its 12 O, Ba shares faces with 5 Sr, 4 Lu and 4 Bi, an edge with 1 Sr, and corners with 12 Ba. Through its 10 O, Sr shares faces with 5 Ba, 2 Lu and 2 Bi, edges with 1 Ba, 2 Lu and 2 Bi, and corners with 8 Sr. Through its 6 O, Lu shares faces with 4 Ba and 2 Sr, edges with 2 Sr, and corners with 6 Bi. Through its 6 O, Bi shares faces with 4 Ba and 2 Sr, edges with 2 Sr, and corners with 6 Lu.", "The formation energy is relative to bcc Ba, fcc Sr (ferromagnetic in r²SCAN, unlike the real metal; the moments lower that metal by about 8 meV per Sr atom), hcp Lu (ferromagnetic in r²SCAN, unlike the real metal; the moments lower that metal by about 25 meV per Lu atom), rhombohedral Bi and O₂ molecules.", "No moments survive from a start with parallel spins.", "The band gap is indirect, from the zone-boundary point k = (0.5, 0, 0) to Γ. The least direct gap lies at Γ. Here k is in the reciprocal axes of the conventional cell."]}, "run_times": {"relaxation_and_ground_state": ["The learned potential PET-MAD, first guess at the structure, which DFT may not use (20 atoms): 12 s on 4 vCPUs (Intel Xeon).", "r²SCAN single point, 2 runs (20 atoms): 29 s (36 k-points, spin-polarised) and 85 s (140 k-points) on 4 vCPUs.", "r²SCAN relaxation (20 atoms, 36 k-points, 5 steps): 13 s on 16 vCPUs (AMD EPYC).", "r²SCAN single point with band energies, 2 runs (20 atoms, 36 k-points): 29 s (bands at 20 k-points) and 2.4 min (bands at 97 k-points) on 4 vCPUs (Intel Xeon).", "r²SCAN single point (20 atoms, 24 k-points): 20 s on 4 vCPUs (AMD EPYC 7R13).", "r²SCAN+SOC single point with band energies (20 atoms, 24 k-points, bands at 12 k-points): 4 s on one H100 GPU.", "Together these used 25 vCPU-minutes and 4 s of an H100."]}}